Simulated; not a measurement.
{"formula": "Hf4CoNi3", "space_group": "Pmm2", "property": "magnetic moments under pressure", "method": {"name": "r²SCAN, from cells of slightly less and more volume with the shape and atoms relaxed, at 0 K", "program": "dft", "known_error": "In our tests of r²SCAN on three strongly magnetic metals, the net moment's fall with pressure was within 12% of the measured one in two of them, but three times too small in YFe₂, and in 29 crystals whose d ln m/d ln V was 1 or more, another meta-GGA found no magnetic order in half, and typically differed by a factor of two in the rest."}, "notes": ["The values leave out spin–orbit coupling.", "The remaining notes are on the crystal's structure and ground state.", "r²SCAN puts the magnetic metals Cr, Fe and Co too low in energy beside many of their compounds, so one that has been made can seem unstable, most of all where that element is among its competing phases.", "r²SCAN can give a metal moments that are too large, or that the real one lacks, and can choose the wrong order."], "caution": "Some of these results are doubtful; see the notes after them.", "structure": {"cell": {"a": 3.191, "b": 4.086, "c": 9.757}, "sites": [["Hf", "1a", 0, 0, 0], ["Hf", "1b", 0, 0.5, 0.2838], ["Hf", "1c", 0.5, 0, 0.5066], ["Hf", "1d", 0.5, 0.5, 0.7836], ["Co", "1a", 0, 0, 0.7299], ["Ni", "1b", 0, 0.5, 0.5574], ["Ni", "1c", 0.5, 0, 0.2267], ["Ni", "1d", 0.5, 0.5, 0.0624]], "relaxed_in": "r²SCAN", "starting_structure": "a calculated one from the Alexandria database"}, "values": {"log_moment_slope_with_log_volume": 4.25, "hydrostatic_bulk_modulus_GPa": 158}, "ground_state": {"method": "r²SCAN", "program": "dft", "energy_above_hull_meV_per_atom": 30, "magnetic_order": "antiferromagnetic"}, "notes_on_the_results": {"notes": ["With 2% less and more volume (steps of 0.02 in ln V), and the shape and atoms relaxed, in the same magnetic order, the pressure changes by +3.29 and −3.03 GPa, which is a bulk modulus of 158 GPa. Each 1% of volume changes a by 0.42%, b by 0.29% and c by 0.29%.", "The integral of the spin density's size, which is 0.15 μB per atom, changes by −8.46% when squeezed and by +8.54% when stretched, so d ln m/d ln V is 4.25.", "Its elastic constants didn't settle whether the structure is mechanically stable, and these results are for it with its symmetry kept."]}, "run_times": {"this_property": ["r²SCAN relaxation in a fixed cell, 8 runs (16 atoms, 360 k-points, spin-polarised): from 1.7 min (2 steps) to 4.2 min (4 steps) on 16 vCPUs, summing to 24 min."]}}